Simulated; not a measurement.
{"material": "amorphous SiO₂/largely crystalline HfO₂ with an oxide layer of 50% Ca and 50% Zr", "family": "dipole layers between amorphous silica and largely crystalline hafnia", "design": {"dopant": "Zr", "codopant": "Ca", "share": 50}, "added_cations_1e14_per_cm2": {"Ca": 3.63, "Zr": 3.63}, "method": "Learned potentials made this structure. NEP89 quenched the two films, and PET-MAD relaxed them, and then, with every mass set to 25 u, melted the middle of the stack at 5000 K, held it at 3200 K for 4.5 ps, cooled it to 1400 K in 9 ps and then to 100 K, and relaxed it. r²SCAN at 500 eV (PAW, Γ point, dipole correction) then relaxed it for up to 12 steps, towards 0.12 eV/Å. Atoms tagged 0 stayed where the potentials put them, and those tagged 2 moved as one body. The undoped stacks' and crystalline oxides' values were calculated beforehand in the DFT code, with the same PAW files. A threshold shift is the vacuum step of a blank, which is the same stack with a layer of HfO₂, less this stack's.", "check_against_measurements": "This method missed its check: for six elements, differences between mean shifts were 0.32 V off, where 0.25 was allowed and predicting no change gives 0.44. That supports a large change's direction, and not its size. The other quantities are unchecked. No measured shift was compared for Ca. No measured shift was compared for Zr.", "limits": "There is no silicon channel, gate metal or fixed charge, and the layer was put at the interface by hand. The potentials have no explicit long-range electrostatics. PET-MAD's energies favour large dipoles more than r²SCAN's do, so it probably exaggerates differences between layers. The slab's free faces can set its gap. The melt's height is fixed by an assumed volume for each oxide, which the added thickness mostly repeats.", "note": "This is one small glass. Its step scatters from glass to glass by 0.6 to 1.2 V, depending on the layer, so only the mean of many is a prediction. A state's shares are as the DFT code divides it among the atoms, and another division would give other shares.", "zero_of_the_shifts": "The blank only adds HfO₂ to HfO₂, which should shift nothing, yet its vacuum step lies 0.26 ± 0.05 V from that of the stack with no layer, for an unknown cause. So the zero of these shifts is unsure by about that much, and those from the blank were mostly more negative than the measured ones.", "threshold_shift_of_all_cells_V": {"mean": -0.482, "standard_error": 0.075, "cells": 127, "mean_from_the_stack_with_no_layer": -0.213}, "r2SCAN": {"vacuum_step_hafnia_less_silica_eV": -0.819, "slab_gap_eV": 4.274, "highest_filled_state_shares": {"O": 0.96, "Si": 0.0, "Hf": 0.04, "Ca": 0.0, "Zr": 0.0}, "lowest_empty_state_shares": {"O": 0.42, "Si": 0.01, "Hf": 0.12, "Ca": 0.08, "Zr": 0.37}, "threshold_shift_V": -0.643, "largest_force_left_eV_per_angstrom": 0.088, "dopants": {"Ca": {"effective_coordination_number": 4.26, "oxygen_bond_angstrom": 2.312, "share_of_its_oxygens_on_Si": 0.38, "share_of_its_oxygens_on_Hf": 0.56}, "Zr": {"effective_coordination_number": 4.88, "oxygen_bond_angstrom": 2.066, "share_of_its_oxygens_on_Si": 0.17, "share_of_its_oxygens_on_Hf": 0.67}}, "Si_O_Si_bridges": 45, "oxygens_on_one_Si": 6, "O_O_bonds": 0}, "structure_from_the_learned_potentials": {"cell_angstrom": [10.5, 10.5, 29.0], "elements": "O Si O O O O O O O O O O O Si Si Si O O Si Si O O O O Si Si O Si Si O Si O Si O O O O Si O Si Si O O O Si O O O O O Si O O O O O O O Si O Si O Si O O Si Si Si Si O O O Hf O O Hf Hf O O O O O O O O O O O O Hf O O O Hf O Hf O O O O O O Hf O Hf O O Hf Hf Hf O O Hf O O O Hf Hf O O O O Hf O Hf Hf O Hf O Hf O Hf O O Hf Hf O O O Hf O O O Hf O O Ca O Zr O O O O Ca Ca O Zr Ca O Zr Zr O O O", "tags": "01100111000100001100110111110001100100111000001010010110000111100011001111121122222111212221111211212221112211212222112211212122112221122211121211111111111111111111", "positions_angstrom": [[9.02, 7.674, 6.164], [8.953, 9.02, 12.178], [3.256, 7.919, 10.959], [6.569, 7.898, 8.774], [5.704, 0.952, 7.816], [3.238, 8.155, 13.639], [7.203, 6.353, 12.498], [2.58, 1.57, 9.991], [7.184, 9.766, 6.226], [5.627, 4.313, 5.598], [6.888, 3.154, 7.483], [1.85, 4.036, 10.729], [9.786, 10.264, 6.124], [10.114, 6.482, 6.502], [3.222, 9.884, 6.444], [6.782, 3.162, 5.854], [10.111, 10.18, 11.997], [8.572, 9.695, 15.434], [4.653, 4.762, 6.864], [9.652, 3.538, 6.138], [5.57, 5.983, 10.434], [2.299, 10.082, 12.357], [3.261, 10.345, 7.996], [5.641, 2.677, 9.869], [5.874, 5.688, 12.018], [2.008, 7.78, 9.891], [1.677, 9.392, 9.73], [0.899, 0.33, 12.758], [9.175, 4.836, 8.76], [6.327, 1.685, 5.364], [5.993, 0.391, 6.292], [6.781, 10.099, 10.178], [3.422, 8.931, 12.212], [0.166, 2.249, 5.997], [3.303, 5.57, 6.439], [9.437, 7.97, 13.289], [5.41, 5.811, 7.83], [2.508, 6.942, 6.856], [4.913, 9.576, 12.093], [5.351, 2.707, 11.436], [7.689, 8.908, 9.47], [2.224, 7.022, 8.449], [3.272, 8.268, 6.364], [9.987, 6.098, 8.094], [8.67, 9.215, 6.654], [1.891, 0.118, 5.823], [8.619, 8.377, 10.702], [4.352, 3.371, 7.7], [6.118, 1.411, 12.082], [10.084, 5.055, 5.692], [0.534, 0.724, 6.526], [9.842, 4.608, 10.232], [1.067, 7.062, 6.145], [1.225, 1.885, 12.25], [6.073, 3.977, 12.152], [8.748, 9.251, 8.276], [8.274, 3.358, 5.283], [9.363, 3.619, 7.722], [5.638, 2.512, 8.289], [3.798, 2.709, 11.892], [6.318, 10.299, 11.733], [4.572, 6.028, 12.938], [0.668, 5.137, 11.089], [4.597, 10.316, 5.724], [0.81, 0.624, 8.156], [6.348, 6.304, 9.029], [2.304, 2.578, 11.241], [3.878, 6.753, 14.209], [2.168, 0.381, 9.046], [7.698, 5.417, 9.024], [7.517, 9.72, 12.655], [1.033, 6.683, 10.649], [9.258, 7.794, 15.272], [9.512, 5.585, 15.134], [7.453, 3.558, 20.069], [2.156, 0.8, 23.285], [2.257, 10.211, 19.554], [0.368, 6.16, 19.778], [3.906, 7.198, 23.716], [3.905, 10.006, 23.657], [7.404, 10.007, 23.665], [7.407, 1.949, 23.715], [3.906, 4.756, 23.662], [7.357, 8.875, 20.087], [2.274, 1.096, 17.625], [3.96, 9.042, 20.067], [9.146, 4.803, 21.709], [5.546, 0.844, 14.894], [9.155, 7.524, 21.901], [9.155, 0.802, 23.287], [5.654, 10.051, 21.703], [0.46, 7.949, 16.204], [2.322, 6.267, 18.113], [5.596, 10.314, 19.536], [0.424, 8.862, 20.056], [2.156, 6.05, 23.289], [4.773, 7.248, 15.483], [6.075, 9.217, 17.885], [9.145, 10.051, 21.703], [9.236, 3.655, 18.0], [7.404, 4.758, 23.67], [5.655, 4.802, 21.708], [5.657, 0.801, 23.289], [3.817, 1.061, 19.747], [5.898, 4.926, 19.555], [0.471, 0.881, 19.612], [3.906, 1.946, 23.715], [0.407, 3.387, 22.189], [0.395, 2.301, 18.107], [1.948, 4.896, 19.609], [2.154, 4.798, 21.707], [5.378, 6.458, 18.315], [3.908, 8.636, 22.186], [2.157, 2.272, 21.897], [5.656, 7.523, 21.904], [2.153, 10.047, 21.702], [0.462, 7.658, 18.317], [9.156, 4.991, 19.587], [0.404, 10.006, 23.655], [0.407, 7.198, 23.715], [4.225, 4.004, 16.91], [9.219, 0.998, 17.775], [0.406, 8.635, 22.185], [0.238, 2.468, 16.038], [7.406, 3.392, 22.192], [9.208, 10.234, 19.559], [7.407, 7.2, 23.717], [3.907, 3.387, 22.189], [0.34, 3.611, 20.038], [7.515, 2.285, 18.249], [0.408, 1.947, 23.714], [9.155, 6.053, 23.292], [5.658, 2.274, 21.903], [7.436, 6.185, 19.899], [7.343, 7.668, 18.419], [5.657, 6.052, 23.293], [9.156, 2.275, 21.901], [0.405, 4.757, 23.66], [5.603, 1.576, 18.09], [3.74, 2.423, 18.168], [3.959, 3.963, 19.811], [2.156, 7.521, 21.9], [0.631, 0.28, 14.353], [7.406, 8.641, 22.189], [0.341, 4.967, 12.645], [9.088, 6.256, 17.963], [8.607, 4.842, 13.073], [8.493, 1.982, 13.816], [9.337, 1.121, 15.428], [2.834, 5.781, 14.988], [1.974, 8.978, 18.015], [7.516, 7.145, 16.24], [7.66, 2.188, 16.191], [6.232, 9.31, 15.614], [1.95, 9.731, 15.953], [6.721, 4.227, 17.826], [3.931, 5.915, 16.931], [0.981, 4.47, 14.786], [9.146, 8.748, 18.194], [7.995, 5.044, 16.38], [6.623, 2.357, 14.456], [1.951, 3.601, 18.106], [6.952, 4.399, 14.825], [7.477, 0.854, 19.709]]}, "structure_after_r2SCAN": {"cell_angstrom": [10.5, 10.5, 29.0], "elements": "O Si O O O O O O O O O O O Si Si Si O O Si Si O O O O Si Si O Si Si O Si O Si O O O O Si O Si Si O O O Si O O O O O Si O O O O O O O Si O Si O Si O O Si Si Si Si O O O Hf O O Hf Hf O O O O O O O O O O O O Hf O O O Hf O Hf O O O O O O Hf O Hf O O Hf Hf Hf O O Hf O O O Hf Hf O O O O Hf O Hf Hf O Hf O Hf O Hf O O Hf Hf O O O Hf O O O Hf O O Ca O Zr O O O O Ca Ca O Zr Ca O Zr Zr O O O", "tags": "01100111000100001100110111110001100100111000001010010110000111100011001111121122222111212221111211212221112211212222112211212122112221122211121211111111111111111111", "positions_angstrom": [[9.02, 7.674, 6.164], [9.06, 9.11, 12.162], [3.353, 7.99, 10.872], [6.569, 7.898, 8.774], [5.704, 0.952, 7.816], [3.358, 8.301, 13.557], [7.226, 6.55, 12.184], [2.692, 1.593, 9.897], [7.184, 9.766, 6.226], [5.627, 4.313, 5.598], [6.888, 3.154, 7.483], [1.965, 4.068, 10.502], [9.786, 10.264, 6.124], [10.114, 6.482, 6.502], [3.222, 9.884, 6.444], [6.782, 3.162, 5.854], [10.252, 10.221, 11.973], [9.024, 9.927, 15.345], [4.653, 4.762, 6.864], [9.652, 3.538, 6.138], [5.5, 5.895, 10.356], [2.46, 10.204, 12.176], [3.261, 10.345, 7.996], [5.703, 2.729, 9.86], [5.934, 5.73, 11.922], [2.054, 7.813, 9.87], [1.665, 9.406, 9.717], [1.065, 0.42, 12.64], [9.175, 4.836, 8.76], [6.327, 1.685, 5.364], [5.993, 0.391, 6.292], [6.864, 10.139, 10.149], [3.549, 9.022, 12.103], [0.166, 2.249, 5.997], [3.303, 5.57, 6.439], [9.528, 8.035, 13.274], [5.41, 5.811, 7.83], [2.508, 6.942, 6.856], [5.043, 9.649, 12.042], [5.428, 2.77, 11.433], [7.718, 8.902, 9.478], [2.224, 7.022, 8.449], [3.272, 8.268, 6.364], [9.987, 6.098, 8.094], [8.67, 9.215, 6.654], [1.891, 0.118, 5.823], [8.705, 8.441, 10.702], [4.352, 3.371, 7.7], [6.235, 1.485, 12.032], [10.084, 5.055, 5.692], [0.534, 0.724, 6.526], [9.906, 4.647, 10.209], [1.067, 7.062, 6.145], [1.296, 1.961, 12.084], [6.125, 4.038, 12.176], [8.748, 9.251, 8.276], [8.274, 3.358, 5.283], [9.363, 3.619, 7.722], [5.638, 2.512, 8.289], [3.86, 2.771, 11.828], [6.438, 10.386, 11.7], [4.672, 6.136, 12.857], [0.803, 5.138, 10.972], [4.597, 10.316, 5.724], [0.81, 0.624, 8.156], [6.348, 6.304, 9.029], [2.402, 2.637, 11.108], [4.12, 6.959, 14.126], [2.168, 0.381, 9.046], [7.698, 5.417, 9.024], [7.635, 9.823, 12.646], [1.091, 6.724, 10.632], [9.775, 8.047, 15.337], [10.103, 5.909, 15.034], [8.128, 3.833, 19.864], [2.846, 1.07, 23.072], [2.928, 10.471, 19.337], [1.034, 6.409, 19.579], [4.595, 7.469, 23.503], [4.595, 10.276, 23.444], [8.094, 10.278, 23.452], [8.097, 2.219, 23.502], [4.596, 5.027, 23.449], [8.048, 9.148, 19.867], [2.925, 1.355, 17.382], [4.636, 9.315, 19.856], [9.836, 5.073, 21.496], [6.09, 1.207, 14.89], [9.845, 7.794, 21.688], [9.845, 1.072, 23.074], [6.344, 10.321, 21.49], [1.087, 8.231, 16.043], [2.985, 6.529, 17.968], [6.262, 10.592, 19.332], [1.098, 9.119, 19.83], [2.846, 6.321, 23.076], [5.166, 7.526, 15.247], [6.704, 9.48, 17.696], [9.835, 10.322, 21.49], [9.894, 3.912, 17.801], [8.094, 5.029, 23.457], [6.345, 5.073, 21.495], [6.347, 1.072, 23.076], [4.462, 1.338, 19.514], [6.548, 5.224, 19.386], [1.116, 1.12, 19.353], [4.596, 2.217, 23.502], [1.097, 3.658, 21.976], [1.06, 2.539, 17.87], [2.61, 5.127, 19.41], [2.843, 5.069, 21.494], [5.984, 6.736, 18.174], [4.598, 8.907, 21.973], [2.847, 2.542, 21.684], [6.346, 7.794, 21.69], [2.843, 10.318, 21.489], [1.172, 7.902, 18.124], [9.831, 5.266, 19.376], [1.094, 10.276, 23.442], [1.097, 7.469, 23.502], [4.895, 4.254, 16.67], [9.801, 1.247, 17.572], [1.096, 8.906, 21.972], [0.811, 2.658, 15.817], [8.096, 3.662, 21.979], [9.847, 10.461, 19.335], [8.097, 7.47, 23.504], [4.597, 3.658, 21.976], [1.009, 3.863, 19.823], [8.156, 2.562, 18.115], [1.098, 2.218, 23.501], [9.844, 6.323, 23.079], [6.348, 2.544, 21.69], [8.113, 6.456, 19.702], [7.966, 7.904, 18.222], [6.347, 6.322, 23.08], [9.846, 2.546, 21.688], [1.095, 5.027, 23.447], [6.281, 1.837, 17.912], [4.401, 2.676, 17.92], [4.627, 4.217, 19.587], [2.846, 7.792, 21.686], [0.979, 0.386, 14.243], [8.095, 8.911, 21.976], [0.617, 4.972, 12.542], [9.741, 6.5, 17.73], [9.013, 5.712, 12.985], [8.875, 1.946, 13.659], [9.807, 1.326, 15.317], [3.199, 5.988, 15.02], [2.674, 9.228, 17.799], [8.022, 7.334, 16.125], [8.311, 2.699, 16.02], [6.727, 9.57, 15.421], [2.541, 9.984, 15.744], [7.329, 4.516, 17.671], [4.567, 6.157, 16.777], [1.423, 4.612, 14.633], [9.798, 8.978, 17.946], [8.637, 5.132, 16.209], [7.159, 2.666, 14.284], [2.603, 3.85, 17.877], [7.598, 4.723, 14.561], [8.147, 1.122, 19.551]]}, "run_times": ["melt and quench of 2 cells with the learned potential PET-MAD, 64 runs (164 atoms): 1,963 to 5,732 s each on 4 vCPUs (AMD EPYC, Intel Xeon).", "r²SCAN relaxation, 127 runs (164 atoms): 104 to 916 s each on 16 vCPUs (AMD EPYC, Intel Xeon).", "HSE06 single point, 4 runs (164 atoms): 477 to 692 s each on 16 vCPUs (AMD EPYC, Intel Xeon)."]}